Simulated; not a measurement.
{"formula": "C14H13IN2PdS", "space_group": "P-1", "property": "relaxed structure and formation energy", "method": {"name": "r²SCAN+rVV10", "program": "dft", "known_error": "On molecular and organic crystals with hydrogen in our tests, none with a Hubbard U, it put 14 formation energies 0.1 eV per atom below their measured enthalpies, and made volumes 5% too small, on average. Its competing phases and elements may have used any of our builds. Put on one zero, their energies agreed within 0.13 meV per atom in nine of ten, but about one magnetic run in fifty ended in another state."}, "notes": ["The values with spin–orbit coupling rest on a further run, with no atom moved. All the others leave it out.", "The hull is built from a list of measured and predicted phases of these elements, in the same method. Most of those were relaxed by a learned potential and then loosely by DFT, which in a few left the potential's cell as it was.", "In our tests the cohesive energies of 22 transition metals missed by 0.4 eV per atom on average, and a compound carries its elements' errors in proportion.", "The formation energy leaves out zero-point energy, which matters with so much hydrogen.", "The cohesive energy is relative to free atoms, and not to free molecules.", "An organic compound can lie far above the hull and still keep, since its bonds change only over high barriers.", "The groups are judged by their atoms' distances, and leave out bonds to metals.", "A label such as N1 counts that element's sites, in the structure's order.", "Our list of phases has no other structure of this formula, so none was compared."], "caution": "Some of these results are doubtful; see the notes after them.", "values": {"formation_energy_eV_per_atom": 0.021, "energy_above_hull_meV_per_atom": 250, "cohesive_energy_eV_per_atom": 4.88, "band_gap_eV": 1.57, "gap_is_direct": false, "least_direct_gap_eV": 1.6, "density_g_per_cm3": 2.2, "volume_Å3_per_atom": 11.2, "magnetic_order": "none", "formation_energy_with_spin_orbit_eV_per_atom": 0.022, "band_gap_with_spin_orbit_eV": 1.51, "least_direct_gap_with_spin_orbit_eV": 1.51, "covalent_groups_of_non_metals_per_formula_unit": {"C14H13N2S": 1}, "dimensions_of_bonding": 0, "is_polar": false, "nearest_neighbours_Å": {"H–C": 1.08, "N–N": 1.27, "N–C": 1.37, "C–C": 1.38, "C–S": 1.78, "N–Pd": 1.99, "Pd–I": 2.6}, "neighbours": {"N1": "1 N at 1.27 Å and 1 C at 1.37 Å (N–N–C 112°)", "N2": "1 N at 1.27 Å, 1 C at 1.40 Å (N–N–C 120°) and 1 Pd at 1.99 Å", "H1, H2, H3, H4, H5, H6, H7, H8, H9, H10, H11, H12 and H13": "1 C at 1.08 to 1.10 Å", "Pd": "1 N at 1.99 Å, 1 C at 1.99 Å (N–Pd–C 80°), 1 S at 2.36 Å and 1 I at 2.60 Å [PdNCSI square, angles 80 to 97°]", "C1": "3 H (2 at 1.09 and 1 at 1.10 Å) and 1 C at 1.49 Å", "C2, C4, C5, C9, C11, C13 and C14": "1 H at 1.08 to 1.09 Å and 2 C at 1.38 to 1.41 Å (C–C–C 119 to 122°)", "C3": "3 C (1 at 1.40, 1 at 1.41 and 1 at 1.49 Å)", "C6 and C10": "1 N at 1.37 to 1.40 Å and 2 C at 1.40 to 1.43 Å", "C7": "2 C at 1.38 and 1.43 Å (117° apart) and 1 Pd at 1.99 Å", "C8": "3 H at 1.09 Å and 1 S at 1.81 Å", "C12": "2 C at 1.39 and 1.40 Å (120° apart) and 1 S at 1.78 Å", "S": "2 C at 1.78 and 1.81 Å (102° apart) and 1 Pd at 2.36 Å", "I": "1 Pd at 2.60 Å"}, "lowest_mixture_of_other_formulas": [{"formula": "C", "share_of_atoms": 0.391}, {"formula": "CH4", "space_group": "I-43m", "share_of_atoms": 0.234, "formation_energy_eV_per_atom": -0.258, "structure_is_from": "the Materials Project"}, {"formula": "NH4I", "space_group": "P4/nmm", "share_of_atoms": 0.188, "formation_energy_eV_per_atom": -0.499, "structure_is_from": "the Materials Project"}, {"formula": "NH3", "space_group": "P2_13", "share_of_atoms": 0.125, "formation_energy_eV_per_atom": -0.365, "structure_is_from": "the Materials Project"}, {"formula": "PdS", "space_group": "P4_2/m", "share_of_atoms": 0.062, "formation_energy_eV_per_atom": -0.469, "structure_is_from": "the Materials Project"}], "energy_above_that_mixture_meV_per_atom": 250}, "structure": {"cell": {"a": 7.244, "b": 9.225, "c": 11.502, "alpha": 108.26, "beta": 93.81, "gamma": 98.51}, "sites": [["N", "2i", 0.2196, 0.0776, 0.0263], ["N", "2i", 0.2621, 0.9427, 0.9904], ["H", "2i", 0.0042, 0.202, 0.5504], ["H", "2i", 0.1103, 0.3931, 0.567], ["H", "2i", 0.1025, 0.435, 0.3722], ["H", "2i", 0.0702, 0.4924, 0.8804], ["H", "2i", 0.1413, 0.3467, 0.1497], ["H", "2i", 0.212, 0.0012, 0.3982], ["H", "2i", 0.2202, 0.4082, 0.9611], ["H", "2i", 0.2495, 0.2574, 0.5867], ["H", "2i", 0.2426, 0.0685, 0.8093], ["H", "2i", 0.2447, 0.3902, 0.8048], ["H", "2i", 0.3016, 0.9415, 0.5935], ["H", "2i", 0.3831, 0.6795, 0.5317], ["H", "2i", 0.4233, 0.5481, 0.6876], ["Pd", "2i", 0.29, 0.8289, 0.1101], ["C", "2i", 0.1277, 0.2721, 0.5326], ["C", "2i", 0.1323, 0.3198, 0.3286], ["C", "2i", 0.1513, 0.2221, 0.3985], ["C", "2i", 0.1521, 0.2708, 0.2042], ["C", "2i", 0.1936, 0.074, 0.3418], ["C", "2i", 0.1934, 0.123, 0.1487], ["C", "2i", 0.2157, 0.0213, 0.2182], ["C", "2i", 0.21, 0.4651, 0.8915], ["C", "2i", 0.281, 0.9546, 0.7809], ["C", "2i", 0.296, 0.878, 0.8677], ["C", "2i", 0.3112, 0.882, 0.6607], ["C", "2i", 0.347, 0.7307, 0.8333], ["C", "2i", 0.358, 0.7344, 0.626], ["C", "2i", 0.3785, 0.6597, 0.7125], ["S", "2i", 0.3875, 0.6399, 0.9463], ["I", "2i", 0.3388, 0.6992, 0.2775]], "relaxed_in": "r²SCAN+rVV10", "before_relaxation": {"source": "a measured one from the Crystallography Open Database", "space_group": "P-1", "cell": {"a": 7.506, "b": 9.305, "c": 11.525, "alpha": 107.56, "beta": 95.13, "gamma": 96.75}, "sites": [["N", "2i", 0.2197, 0.0773, 0.0236], ["N", "2i", 0.2632, 0.944, 0.9905], ["H", "2i", 0.0449, 0.1878, 0.5441], ["H", "2i", 0.0786, 0.3587, 0.5478], ["H", "2i", 0.1001, 0.4064, 0.3589], ["H", "2i", 0.1055, 0.5066, 0.8724], ["H", "2i", 0.136, 0.3288, 0.1536], ["H", "2i", 0.2048, 0.0047, 0.3845], ["H", "2i", 0.2141, 0.4262, 0.9507], ["H", "2i", 0.2422, 0.2781, 0.5747], ["H", "2i", 0.2465, 0.054, 0.8022], ["H", "2i", 0.2526, 0.4099, 0.8161], ["H", "2i", 0.3072, 0.9401, 0.6045], ["H", "2i", 0.3904, 0.7012, 0.5502], ["H", "2i", 0.4243, 0.5754, 0.6931], ["Pd", "2i", 0.291, 0.83, 0.1091], ["C", "2i", 0.1263, 0.2642, 0.527], ["C", "2i", 0.128, 0.3095, 0.3226], ["C", "2i", 0.1472, 0.2139, 0.3919], ["C", "2i", 0.1496, 0.2636, 0.2], ["C", "2i", 0.1913, 0.0692, 0.3374], ["C", "2i", 0.1916, 0.1198, 0.1468], ["C", "2i", 0.2153, 0.0199, 0.2147], ["C", "2i", 0.2208, 0.4774, 0.8898], ["C", "2i", 0.2818, 0.9579, 0.7809], ["C", "2i", 0.299, 0.8824, 0.8673], ["C", "2i", 0.3177, 0.8894, 0.6624], ["C", "2i", 0.3518, 0.7384, 0.8351], ["C", "2i", 0.3686, 0.7468, 0.6303], ["C", "2i", 0.3877, 0.6711, 0.7152], ["S", "2i", 0.3902, 0.6448, 0.9468], ["I", "2i", 0.3266, 0.6941, 0.2722]]}}, "measured": ["Measured at 298 K: a = 7.506 Å, b = 9.305 Å, c = 11.525 Å, α = 107.56°, β = 95.13° and γ = 96.75° (Singh et al., Crystal Growth & Design, 2011; COD 4500235). The relaxed volume is 5.1% smaller. In the measured cell, the relaxed fractional coordinates put every atom but H within 0.14 Å of its measured place, and every H within 0.38 Å. A measured place of H is often rough, above all where it was found with X-rays, which hardly see H and put it too near the atom that it is bonded to."], "notes_on_the_results": {"notes": ["DFT reaches this structure both by itself and after a learned potential has taken the relaxation's first steps. No distortion of lower symmetry was looked for, except any that an order of spins or orbitals brings, so the crystal may be unstable against one.", "Its volume ends 5% smaller than in the measured structure from which it began. The calculation leaves out thermal and zero-point expansion.", "The strongest bonds, judged by their lengths, form separate PdC₁₄N₂H₁₃SI groups, and the shortest contact between those is H–H at 2.36 Å. Between atoms other than H it is N–N at 3.22 Å.", "The formation energy is relative to N₂ molecules, H₂ molecules, fcc Pd (ferromagnetic in r²SCAN+rVV10, unlike the real metal; the moments lower that metal by about 10 meV per Pd atom), graphite, orthorhombic S₈ and solid I₂.", "No moments survive from a start with parallel spins.", "The band gap is indirect, from the zone-boundary point k = (0, 0, 0.5) to Γ. At their nearest, the two edges' k-points lie 0.29 Å⁻¹ apart. The least direct gap lies at a point near k = (−0.04, 0.04, 0.29). Here k is in the reciprocal axes of the conventional cell.", "In our tests on crystals of molecules, so narrow a gap in r²SCAN+rVV10 was typically 25 to 40% narrower than HSE06's."]}, "run_times": {"relaxation_and_ground_state": ["The learned potential PET-MAD, first guess at the structure, which DFT may not use (64 atoms): 71 s on 4 vCPUs (AMD EPYC).", "r²SCAN+rVV10 single point, 3 runs (64 atoms): from 19 s (18 k-points, spin-polarised) to 33 s (12 k-points) on 16 vCPUs, summing to 74 s.", "r²SCAN+rVV10 relaxation, 4 runs (64 atoms): from 12 s (18 k-points, 2 steps) to 2.8 min (18 k-points, 15 steps) on 16 vCPUs, summing to 4.3 min.", "r²SCAN+rVV10 single point with band energies, 2 runs (64 atoms, 18 k-points): 32 s (bands at 44 k-points) and 34 s (bands at 81 k-points) on 16 vCPUs (AMD EPYC).", "r²SCAN+rVV10+SOC single point with band energies (64 atoms, 12 k-points, bands at 15 k-points): 44 s on 16 vCPUs (AMD EPYC).", "Together these used 2.1 vCPU-hours."]}}